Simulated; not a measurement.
{"formula": "Ca3(PO4)2", "space_group": "R-3m", "property": "point defect", "of": {"defect": "Y on Ca's site", "site": ["Ca", "3a", 0, 0, 0]}, "method": {"name": "r²SCAN supercell at one k-point, searched from several starting structures in PBEsol, corrected for its size, and set against HSE06's band edges", "program": "VASP 6.6.1, with our DFT code for the band edges and the permittivity, and pydefect 0.10.1 for the correction"}, "notes": ["This Y has its usual valence at a charge of +1, so at −3 the last electrons may be trapped on the host's atoms beside it. Only the nearest neighbours are listed, so longer bonds may be left out. Where Y has a partly filled d shell, its levels are less sure, since r²SCAN misplaces such a shell. HSE06 often makes so wide a gap too narrow, by a few tenths of an eV or, in the widest, by over 2 eV, so levels may lie further from one edge or both than is given, and one just inside the true gap may be missed. The edges' error also passes into the formation energies of charged states, and of those with a shallow or localised carrier.", "The remaining notes are on the crystal's structure and ground state.", "The measured crystal that matches it was made under high pressure, and may be only metastable at normal pressure.", "A real form can lie above another if it is made at high pressure or temperature. DFT can also misrank two forms, as r²SCAN puts rutile above anatase, and hcp Co above bcc.", "The gap in r²SCAN is typically 20 to 30% too narrow, by our tests."], "caution": "Some of these results are doubtful; see the notes after them.", "values": {"host_band_gap_eV": 7.48, "stable_charges": [1, 0], "further_charges_may_be_stable": true, "transition_levels": [{"charges": "+1/0", "above_valence_band_eV": null, "below_conduction_band_eV": null}], "formation_energy_with_fermi_level_at_valence_band_top_eV": {"+1": -3.69, "0": null}, "formation_energy_with_fermi_level_in_mid_gap_eV": 0.06, "growth_for_these_energies": {"favours_the_defect": "most", "chemical_potentials_from_elements_at_0_K_eV": {"Y": -3.88, "Ca": -2.92}, "in_equilibrium_with": ["solid Ca₁₀O(PO₄)₆ from the Materials Project", "solid CaP₇ (structure by analogy)", "solid YPO₄ from the Materials Project"]}, "unpaired_electrons": {"+1": 0, "0": 1}}, "structure": {"cell": {"a": 5.245, "c": 18.638}, "sites": [["Ca", "3a", 0, 0, 0], ["Ca", "6c", 0, 0, 0.2032], ["P", "6c", 0, 0, 0.4051], ["O", "6c", 0, 0, 0.3233], ["O", "18h", 0.1602, 0.8398, 0.567]], "relaxed_in": "r²SCAN", "starting_structure": "a measured one from the Crystallography Open Database"}, "ground_state": {"method": "r²SCAN", "program": "our DFT code", "energy_above_hull_meV_per_atom": 15, "magnetic_order": "none"}, "notes_on_the_results": {"notes": ["Charges from +1 to −3 were calculated, in a supercell of 78 atoms whose images lie 10.1 Å apart. There, at one mean-value k-point, away from Γ, VASP relaxed 23 defect structures with PBEsol, and then, with r²SCAN, the best at each charge that the defect held. A relaxation stops, often at its first step in the second functional, once it is predicted to gain under 4 meV more in the first or 8 meV in the second, and that gain is counted. One that runs out of steps may have up to 50 meV left. The size correction (after Kumagai and Oba) uses a static permittivity of 9 to 35 by axis. Of two sites it is on the one that is lowest at a charge of +1, by 0.15 eV in PBEsol. Its other charges were started only there, and on another site its levels may differ.", "Aligned by the mean electrostatic potential, HSE06's valence-band top lies 0.82 eV below r²SCAN's, and its conduction-band bottom 0.34 eV above r²SCAN's, whose gap is 6.32 eV with the supercell's settings. Unless it is said below, a deep level stays put while those edges move, so its depth changes by that edge's shift.", "At a charge of +1, it has 9 O at 2.34 to 2.67 Å, where Ca had 6 O at 2.43 Å, and lies 0.3 Å off the site. At a charge of −3, it has 6 O at 2.31 to 2.55 Å and 1 P at 2.57 Å, where Ca had 6 O at 2.43 Å, and one O atom has moved 0.8 Å away from the defect's site. At a charge of 0 the defect has the localised electron. 87% of its orbital is on one Y. The Y's 9 bonds to O, of 2.34 to 2.67 Å, change by between −0.02 and +0.57 Å. The Y moves 0.23 Å relative to those neighbours.", "At a charge of −1 it or the atoms near it can rearrange, but the best such structure that was found misses being stable by 0.07 eV where it comes nearest: it has 6 O at 2.11 to 2.47 Å, where Ca had 6 O at 2.43 Å (of which 1 O is now 2.68 Å away), and lies 0.5 Å off the site, and one O atom has moved 1.0 Å away from the defect's site.", "The following capture's numbers are only for information, and aren't settled, since the energy of one of its two charges isn't. At a charge of 0 the defect can capture a hole from the valence-band top, which frees 6.14 eV. The atoms then move, by 3.5 amu^½ Å in mass-weighted distance, and give 1.23 eV to phonons, so the emission peaks at 4.91 eV. Of that relaxation, 0.58 eV is the correction for the cell's size, mostly for the ions' polarisation beyond it. The motion and its forces are only those within the cell. By the forces that set off that motion, the phonons' mean energy is 63 meV, and so the Huang–Rhys factor is 19. That makes the band 0.66 eV wide at half its height in the cold, and 0.72 eV at 300 K. The two states' parabolas cross 4.9 eV up, which is the classical barrier to capture without light. Any error in HSE06's gap passes into these energies.", "At a charge of 0 the electron settles deeply on Y, whose empty d levels r²SCAN may put far too low, so that charge's energy and levels aren't settled. Whether a charge more negative than 0 is stable isn't known, since that turns on an energy that this method can't give.", "These numbers aren't settled, and are only for information. With the Fermi level at the valence-band top, the formation energy came out at 2.46 eV at a charge of 0, 8.90 eV at −1, 15.28 eV at −2 and 21.58 eV at −3. A localised carrier's energy is from an orbital of the distorted cell without it, and moves with its band edge from r²SCAN to HSE06. Counted from the valence-band top, the runs put the level (+1/0) at 6.14 eV and the level (0/−3) at 6.38 eV.", "O₂ is taken as no richer than at 1000 K and 1 bar, and all else is at 0 K. With the Fermi level less than 3.69 eV above the valence-band top its energy is below zero, so it would form until it had pushed the Fermi level back.", "The remaining notes are on the crystal's structure and ground state.", "The crystal lies 15 meV per atom above another structure of this formula, one from the Materials Project in space group R3."], "on_the_method": {"known_error": "Twenty donors' levels were 0.15 eV from measured ones on average, but the seven deeper than 0.1 eV were 0.4 off and the worst 1.4; formation energies were 0.5 eV off for Schottky and Frenkel pairs, nearly all in halides, and a like calculation of neutral oxygen vacancies was 0.8 eV off."}}, "run_times": {"this_property": ["Our DFT code, r²SCAN single point (13 atoms, 108 k-points): 6 s on 4 vCPUs (Intel Xeon).", "Our DFT code, HSE06 single point with band energies (13 atoms, 36 k-points, bands at 1 k-point): 14 s on 16 vCPUs (AMD EPYC).", "Our DFT code, r²SCAN single point with band energies (13 atoms, 196 k-points, bands at 4 k-points): 7 s on 4 vCPUs (Intel Xeon).", "Our DFT code, r²SCAN DFPT Γ-point phonons, permittivity and Born charges with their ground state (13 atoms, 108 k-points, further k-points of its own for the field's response): 18 s on 16 vCPUs (AMD EPYC).", "pydefect, finite-size charge corrections, 33 runs: 2 to 3 s each on 4 vCPUs, summing to 81 s.", "Its runs, timed or not, include those on the perfect crystal, and any on an element, but not those behind its hull of competing phases."]}}